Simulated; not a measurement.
{"formula": "Ba2Ag2ZnO2Se2", "space_group": "I4/mmm", "property": "band gap", "method": {"name": "HSE06, without phonons or spin–orbit coupling, but for the values that name the coupling", "program": "dft", "known_error": "In our tests on 80 compounds of Cu or Ag, HSE06 missed the measured gap by 0.35 eV on average, and was usually too narrow."}, "caution": "The crystal's structure or ground state is in some doubt; see the notes after the results.", "values": {"band_gap_eV": 1.43, "gap_type": "direct", "valence_top_at": "Γ", "conduction_bottom_at": "Γ", "least_direct_gap_eV": 1.43, "band_gap_with_spin_orbit_eV": 1.34}, "structure": {"cell": {"a": 4.226, "c": 20.275}, "sites": [["Ag", "4d", 0, 0.5, 0.25], ["Ba", "4e", 0, 0, 0.4134], ["Zn", "2a", 0, 0, 0], ["O", "4c", 0, 0.5, 0], ["Se", "4e", 0, 0, 0.1621]], "relaxed_in": "r²SCAN", "starting_structure": "a calculated one from the Open Quantum Materials Database"}, "ground_state": {"method": "r²SCAN", "program": "dft", "energy_above_hull_meV_per_atom": 42, "band_gap_eV": 0.87, "magnetic_order": "none"}, "notes_on_the_results": {"notes": ["The gap with spin–orbit coupling is HSE06's, less the 0.09 eV that the coupling takes from the gap in r²SCAN on this structure.", "The remaining notes are on the crystal's structure and ground state.", "Another structure of this formula, one from the Materials Project in space group Cmce, lies 21 meV per atom below the crystal."]}, "run_times": {"this_property": ["HSE06 single point with band energies (9 atoms, 147 k-points, bands at 3 k-points): 27 s on 16 vCPUs (AMD EPYC).", "r²SCAN+SOC single point with band energies (9 atoms, 100 k-points, with a search for the band edges over many further k-points): 11 s on 16 vCPUs (AMD EPYC).", "Together these used 10 vCPU-minutes.", "Of these, the runs added for a study of the band edges with spin–orbit coupling (methods run: r²SCAN+SOC) used 2.9 vCPU-minutes.", "A calculation may also rest on runs that weren't added for it."]}}